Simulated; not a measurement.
{"film": "amorphous In–Ga–Zn oxide (In:Ga:Zn = 1:3:2)", "defect": "two H in an oxygen vacancy", "method": "Plane-wave PAW DFT in VASP 6.6.1, with the potentials In_d, Ga_d_GW, Zn, O and H, at 450 eV, in a periodic amorphous cell of about 72 metal atoms, made self-consistent at the one k-point (¼, ¼, ¼). Each run begins with a rough one in PBEsol, which in a charged cell gives a BRMIX warning, as it starts from neutral atoms. Every run is a single point at a structure that r²SCAN relaxed in our DFT code, in a cell that a learned potential had quenched. A defect's structure is a minimum from a search about one site. It needn't be the lowest there, nor its charge the stable one. The cell has one defect for about 100 O, and a uniform background cancels any charge. Its O are matched to the perfect film's by the least movement, which also names any vacant site, and a distance from the defect is from the nearest of that site and its H. r²SCAN and LAK are meta-GGAs, and HSE06 is a screened hybrid. A quadrupole coupling, as NMR sees it, is C_Q = eQV_zz/h, where V_zz is the largest principal value in size of the electric field gradient at the nucleus, with the atoms at rest and no spin. η is that tensor's asymmetry, from 0 to 1, and near 1 the sign of C_Q means little. Q is 2.85783 for ²H, −25.58 for ¹⁷O, 772 for ¹¹⁵In, 107 for ⁷¹Ga and 122 for ⁶⁷Zn, in mb (Pyykkö, Mol. Phys. 116, 1328, 2018), the last good to 8%. The cores are frozen, so their polarisation is left out. The atoms described are any H, any hydroxyl's O, the nearest metal to any H on metal and, where electrons are trapped, the nearby metal or pair of metals whose spheres gain most s electrons in r²SCAN. Beside an H, those must also match the metals that hold the electrons in our DFT code. If that leaves no O or no metal, the most changed one is added, which is that within 4 Å whose 1s level the defect moves most, up or down. In, Ga and Zn count as bonded to O within 2.65, 2.35 and 2.5 Å, and to H within 2.45, 2.2 and 2.25, and H to O within 1.3. Sites with no such form, which can be most of them, give no value. Two sites that lead to one form count once, and a quantity is over those that have it in all its methods.", "film's_making": "The film is modelled by 8 cubic, periodic and stoichiometric cells of 168 atoms, with no surface and no hydrogen of their own. A learned potential cooled each from a melt, at 10 K/ps from 1,900 to 700 K, at no pressure. r²SCAN relaxed the cells to zero pressure, though a cube keeps a shear stress of about 1 GPa, and aged them: it put a vacancy (neutral, and +2) or a proton at each O, or a hydride beside each metal atom, relaxed, undid that and relaxed again, and kept any form that was over 0.04 eV lower with no O–O or metal–metal bond. A wider search can still find lower ones. A sputtered or ALD film isn't made so, and its structure may differ.", "known_errors": "Against PySCF's r²SCAN with all electrons in 11 small molecules, the gradients at In, Ga and Zn were on average 10 to 12% too small with the usual potentials, and 2 to 4% with semicore ones, which free the next s and p shells. With either they were about 4% too small at O, and 3% too large at H. In four cells of amorphous InGaZnO₄, semicore potentials raised In's by 10%, Ga's by 9% and Zn's by 4%. No value here is corrected for that. In five defects' cells with the usual potentials, a cutoff of 600 eV or four k-points moved an element's in r²SCAN by under 1% on average. No larger cell was tried, and no second code has repeated a film.", "lab_check": "Against seven measured couplings of Zn, Ga and O in crystalline oxides and hydroxides, r²SCAN's median miss was 20%, which misses our bar of 15%, LAK's 20% and HSE06's 18%. r²SCAN's were 20 to 26% too small at three Ga, 43% at the one Zn, and up to 17% too large at three O. With semicore potentials, which we tried afterwards, its median miss was 18%. We found none at In or H, or in a film.", "summary_of": "Quadrupole couplings", "density_g/cm³": 5.48, "cells": 8, "the size of ²H's C_Q at a hydroxyl's H at charge +2, in MHz": {"values": 8, "how_many_of_those_are_of_a_form_that": {"leaves a lasting rearrangement of the film": 1}, "mean": {"r²SCAN": 0.246, "LAK": 0.245, "HSE06": 0.247}, "standard_deviation": {"r²SCAN": 0.037, "LAK": 0.038, "HSE06": 0.037}, "least": {"r²SCAN": 0.196, "LAK": 0.194, "HSE06": 0.196}, "most": {"r²SCAN": 0.285, "LAK": 0.285, "HSE06": 0.286}}, "the size of ²H's C_Q at an H on metal at charge +2, in MHz": {"values": 8, "how_many_of_those_are_of_a_form_that": {"leaves a lasting rearrangement of the film": 1}, "mean": {"r²SCAN": 0.066, "LAK": 0.068, "HSE06": 0.067}, "standard_deviation": {"r²SCAN": 0.024, "LAK": 0.025, "HSE06": 0.024}, "least": {"r²SCAN": 0.031, "LAK": 0.032, "HSE06": 0.033}, "most": {"r²SCAN": 0.104, "LAK": 0.108, "HSE06": 0.106}}, "the size of ²H's C_Q at an H on metal at charge 0, in MHz": {"values": 16, "how_many_of_those_are_of_a_form_that": {"leaves a lasting rearrangement of the film": 2, "relaxes to another structure in HSE06": 2}, "mean": {"r²SCAN": 0.072, "LAK": 0.074, "HSE06": 0.074}, "standard_deviation": {"r²SCAN": 0.018, "LAK": 0.018, "HSE06": 0.018}, "least": {"r²SCAN": 0.038, "LAK": 0.04, "HSE06": 0.04}, "most": {"r²SCAN": 0.098, "LAK": 0.101, "HSE06": 0.102}}, "the size of ¹⁷O's C_Q at a hydroxyl's O at charge +2, in MHz": {"values": 8, "how_many_of_those_are_of_a_form_that": {"leaves a lasting rearrangement of the film": 1}, "mean": {"r²SCAN": 6.33, "LAK": 6.37, "HSE06": 6.4}, "standard_deviation": {"r²SCAN": 1.31, "LAK": 1.17, "HSE06": 1.33}, "least": {"r²SCAN": 3.51, "LAK": 3.8, "HSE06": 3.54}, "most": {"r²SCAN": 7.78, "LAK": 7.6, "HSE06": 7.89}}, "the size of ¹⁷O's C_Q at the most changed O within 4 Å at charge 0, in MHz": {"values": 8, "how_many_of_those_are_of_a_form_that": {"leaves a lasting rearrangement of the film": 1, "relaxes to another structure in HSE06": 1}, "mean": {"r²SCAN": 4.22, "LAK": 3.96, "HSE06": 4.36}, "standard_deviation": {"r²SCAN": 1.01, "LAK": 0.93, "HSE06": 1.05}, "least": {"r²SCAN": 2.69, "LAK": 2.56, "HSE06": 2.78}, "most": {"r²SCAN": 5.46, "LAK": 5.15, "HSE06": 5.61}}, "the size of ⁶⁷Zn's C_Q at the nearest metal to an H on metal at charge 0, in MHz": {"values": 4, "mean": {"r²SCAN": 20.4, "LAK": 20.8, "HSE06": 20.9}, "standard_deviation": {"r²SCAN": 12.9, "LAK": 13.1, "HSE06": 13.2}, "least": {"r²SCAN": 9.5, "LAK": 9.7, "HSE06": 9.6}, "most": {"r²SCAN": 38.1, "LAK": 38.8, "HSE06": 38.9}}, "the size of ⁷¹Ga's C_Q at the nearest metal to an H on metal at charge +2, in MHz": {"values": 7, "how_many_of_those_are_of_a_form_that": {"leaves a lasting rearrangement of the film": 1}, "mean": {"r²SCAN": 15.2, "LAK": 15.1, "HSE06": 15.7}, "standard_deviation": {"r²SCAN": 6.4, "LAK": 6.5, "HSE06": 6.6}, "least": {"r²SCAN": 7.3, "LAK": 7.3, "HSE06": 7.9}, "most": {"r²SCAN": 26.7, "LAK": 26.9, "HSE06": 27.7}}, "the size of ⁷¹Ga's C_Q at the nearest metal to an H on metal at charge 0, in MHz": {"values": 10, "how_many_of_those_are_of_a_form_that": {"leaves a lasting rearrangement of the film": 1, "relaxes to another structure in HSE06": 1}, "mean": {"r²SCAN": 18.5, "LAK": 18.6, "HSE06": 18.9}, "standard_deviation": {"r²SCAN": 7.2, "LAK": 7.2, "HSE06": 7.3}, "least": {"r²SCAN": 8.0, "LAK": 8.1, "HSE06": 8.5}, "most": {"r²SCAN": 28.4, "LAK": 28.3, "HSE06": 28.9}}}